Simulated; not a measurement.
{"formula": "InGaP2", "space_group": "I-42d", "property": "band gap under pressure", "method": {"name": "r²SCAN, from cells of slightly less and more volume with the shape and atoms relaxed, at 0 K", "program": "dft", "known_error": "In our tests of r²SCAN on nine mostly stiff crystals without moments, the gap's dE/d ln V was on average 1.0 eV from the measured one and its dE/dP 7 meV per GPa, though a soft crystal's error per GPa can be many times that."}, "notes": ["The remaining notes are on the crystal's structure and ground state.", "The gap in r²SCAN is typically 20 to 30% too narrow, by our tests."], "caution": "The crystal's structure or ground state is in some doubt; see the notes after the results.", "values": {"gap_slope_with_pressure_meV_per_GPa": 92.2, "gap_slope_with_log_volume_eV": -7.13, "least_direct_gap_slope_with_log_volume_eV": -7.13, "hydrostatic_bulk_modulus_GPa": 77.4}, "measured": ["Measured on Ga0.5In0.5P (alloy, F-43m): pressure slope of the gap 88 meV/GPa.", "Measured on Ga0.5In0.5P (alloy, F-43m): pressure slope of the gap 84 meV/GPa."], "structure": {"cell": {"a": 5.691, "c": 11.277}, "sites": [["In", "4a", 0, 0, 0], ["Ga", "4b", 0, 0, 0.5], ["P", "8d", 0.2771, 0.25, 0.125]], "relaxed_in": "r²SCAN", "starting_structure": "a calculated one from the Alexandria database"}, "ground_state": {"method": "r²SCAN", "program": "dft", "energy_above_hull_meV_per_atom": 12, "band_gap_eV": 1.59, "magnetic_order": "none"}, "notes_on_the_results": {"notes": ["With 2% less and more volume (steps of 0.02 in ln V), and the shape and atoms relaxed, the pressure changes by +1.62 and −1.48 GPa, which is a bulk modulus of 77.4 GPa. Each 1% of volume changes a by 0.33% and c by 0.34%.", "The r²SCAN gap changes by +143 meV when squeezed and by −142 meV when stretched, so dE/d ln V is −7.13 eV and dE/dP is 92.2 meV per GPa.", "The gap stays direct, so the least direct gap has nearly the same slope.", "The remaining notes are on the crystal's structure and ground state.", "Learned potentials relaxed some other structures of this formula and put them higher, and DFT didn't calculate them, so one may still be lower."]}, "run_times": {"this_property": ["r²SCAN relaxation in a fixed cell, 5 runs (8 atoms, 200 k-points): from 12 s (1 step) to 34 s (2 steps) on 4 vCPUs (AMD EPYC), summing to 90 s.", "r²SCAN single point with band energies, 3 runs (8 atoms, 75 k-points, bands at 37 k-points): 9 to 10 s each on 4 vCPUs (AMD EPYC), summing to 28 s.", "Together these used 7.9 vCPU-minutes."]}}